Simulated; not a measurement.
{"fragment": "H", "formula": "H", "covered_by": "(EtCp)*, 3 in the cell, or 1.9 a nm²", "abbreviations": {"EtCp": "ethylcyclopentadienyl, C7H9"}, "face": "NiSi(111)", "about": "Part of a network of reactions for the thermal atomic layer deposition of NiSi on itself. The slab was cut from the crystal at rev-vdW-DF2's lattice (a = 5.156, b = 3.364, c = 5.600 Å), and is 8.2 Å thick, with its lowest 57% of atoms held and Ni and Si outermost. In rev-vdW-DF2 it had the lowest surface energy, by only 1 to 3%, of 39 endings of 9 low-index faces that aren't polar, each in its smallest cell, at chemical potentials midway between those of the film's equilibria with its two neighbouring solids. In rev-vdW-DF2's tests of this slab with Cl, CO and an adatom, a finer k-mesh than the energies' moved an energy of adsorption by up to 0.01 eV (0.8%), a wider cell (where the site was the same) by 0.009 eV (0.7%), and more held layers by 0.03 eV (2.3%), where the percentages are of those energies' mean size.", "method": "Plane-wave PAW DFT in our DFT code. rev-vdW-DF2 made the structures and vibrations, from starts that learned potentials proposed, and r²SCAN+rVV10, optB88-vdW and RPBE are single points on those structures. optB88-vdW is close kin to rev-vdW-DF2, so their agreement shows little. RPBE has no dispersion, so it binds large fragments too weakly, to the slab and to each other. A star marks what is adsorbed. Energies are electronic, with no zero-point energy unless they say so. PET-MAD ran with D3 dispersion. The slab is Ni56Si64, with its lowest 68 atoms held, in a cell of 1.54 nm² by 27.5 Å, with a dipole correction. Its k-mesh is 2×2 shifted for structures and 3×3 shifted for energies, which are extrapolated from a Gaussian smearing of 0.2 eV. Each energy had a search for lower electronic states. rev-vdW-DF2's also tested for a magnet, and the other methods have spin only where it found one. In a bond or a structure the slab's atoms are marked (s) and the layer's (l), and z is from the slab's highest atom under the layer alone. Atoms count as bonded within 1.22 times the sum of their covalent radii plus 0.1 Å, and hollows of different stacking aren't told apart. Wavenumbers are with the slab held still, so by the reduced mass the stretch of a bond to one of its atoms is too low, by up to about half where that atom is much the lighter. The layer is held still too, so the stretch of a heavy atom's bond to one of its light atoms can be several times too low. The layer's copies are spectators, and whatever the equation names is added to them. Every structure has that same count, which stay whole on the slab but are arranged anew, and its energy is taken against the layer alone, as its own search arranged it, which needn't be the lowest way. What is added can squeeze the spectators into the rest of a small cell, which can cost more than on a wide face at this coverage. Only a metal atom that is added, bare or in a complex, may bond to spectators, and not if one of its ligands is their like. Any other bond to one counts as another species, and so as another step. Whether such a layer would form, or last at a process's temperature, isn't tested here.", "the_layer_alone_in_rev-vdW-DF2": {"copies_by_their_bonds": {"C to 1 Si (×3)": 3}}, "known_errors": ["Against 9 binding energies of H, O and small molecules on Ru, Rh and Ir, derived from measurements, the mean absolute error was 0.33 eV (29% of the mean size) in rev-vdW-DF2, 0.49 (43%) in r²SCAN+rVV10, 0.33 (29%) in optB88-vdW and 0.29 (25%) in RPBE. In rev-vdW-DF2, all of them were too strong. RPBE's error is mostly that of NH₃ and two alkanes, which it binds too weakly or not at all. In rev-vdW-DF2, 7 differences between them of over 0.2 eV (0.61 on average) were 25% off, and 100% had the right sign. So rev-vdW-DF2 missed our pass mark (0.2 eV and 25%, with differences under 50% off and 85% right in sign). Trends between faces are barely tested. No measured case had a halogen, a precursor or a large ligand, or was on Mo or a compound.", "That check is of clean faces. Among spectators only two values were checked, water's binding among O on Ru and CO's barrier to burning among O on Rh (with 0.44 of a layer, against the measured 0.5), and the mean absolute error was 0.18 eV (20% of the mean size) in rev-vdW-DF2, 0.33 (37%) in r²SCAN+rVV10, 0.18 (21%) in optB88-vdW and 0.27 (30%) in RPBE. These are too few for a pass.", "A lower arrangement may exist. A fragment that is no step's reactant has seldom had such a start.", "Of 161 random states and tops on covered faces, a search twice as long from another seed found one lower by over 0.1 eV for 29 (18%), by 1.12 eV at most, and only a higher one for 25. It found one for 1 of the 2 that had none.", "In 14 random cases with no spin in the narrower cells, VASP's r²SCAN+rVV10 gave the saddles' heights over their two ends within 0.008 eV of this program's on average (1.0% of their mean size), and 0.04 eV at worst."], "search": "The learned potential PET-MAD relaxed 64 starts, and then 32 changes to the lowest. Some were set aside, as a spectator broke up (5 starts); it bonded to a spectator (2 starts). Another learned potential relaxed the lowest again. DFT relaxed 4 of the proposed structures.", "reaction": "0.5 H2(g) → H*", "its_energy_eV": {"covered": {"rev-vdW-DF2": -0.6, "r²SCAN+rVV10": -0.73, "optB88-vdW": -0.62, "RPBE": -0.56, "range": "0.17 eV, 27% of their mean size (0.13 eV without RPBE)", "signs": "agree"}, "clean": {"rev-vdW-DF2": -0.61, "r²SCAN+rVV10": -0.74, "optB88-vdW": -0.61, "RPBE": -0.53}}, "rise_from_the_clean_face_eV": {"rev-vdW-DF2": 0.01, "r²SCAN+rVV10": 0.02, "optB88-vdW": 0.0, "RPBE": -0.03, "range": "0.05 eV, of values near zero (0.02 eV without RPBE)", "signs": "too near zero to tell"}, "in_rev-vdW-DF2": {"bonded": "H to 1 Si", "bonded_on_the_clean_face": "H to 1 Si", "bonds_to_the_slab_Å": {"H1–Si(s)": [1.51]}, "bader_charge_e": -0.64, "work_function_eV": {"the_layer_alone": 3.83, "with_it": 3.86}, "wavenumbers_cm-1": "546 563 1999", "to_the_nearest_spectators_Å": ["H1–H(l) 2.71", "H1–H(l) 3.29", "H1–H(l) 4.56"], "structure_Å": "H1 0.00 0.00 1.49; Si(s) 0.23 -0.35 0.04; H(l) -1.45 2.00 2.59; H(l) 1.85 2.66 2.05; H(l) 3.06 -3.33 2.04"}, "notes": ["Some of the clean face's values are from a cell of another width."], "run_times": ["a search for a fragment's layers with the learned potential PET-MAD (200 atoms): 2,948 s on 16 vCPUs (AMD EPYC).", "anneals by molecular dynamics, and relaxations with a learned potential, and not DFT (168 atoms): 89 s on one shared H100.", "relaxations with a learned potential, and not DFT, 2 runs (168 to 169 atoms): 2 s each on one shared H100.", "rev-vdW-DF2 relaxation of a slab in our DFT code, 9 runs (168 to 169 atoms): 301 to 781 s each on 16 vCPUs (AMD EPYC, Intel Xeon).", "rev-vdW-DF2 single point on a slab in our DFT code, with a search for lower electronic states, 3 runs (168 to 169 atoms): 46 to 877 s each on 16 vCPUs (AMD EPYC).", "a search for a fragment's poses with the learned potential PET-MAD (121 atoms): 70 s on 16 vCPUs (AMD EPYC).", "a search for a fragment's poses among spectators with the learned potential PET-MAD (169 atoms): 717 s on 16 vCPUs (Intel Xeon).", "r²SCAN+rVV10 single point on a slab in our DFT code, with a search for lower electronic states, 2 runs (168 to 169 atoms): 475 to 476 s each on 16 vCPUs (AMD EPYC, Intel Xeon).", "optB88-vdW single point on a slab in our DFT code, with a search for lower electronic states, 2 runs (168 to 169 atoms): 131 to 333 s each on 16 vCPUs (AMD EPYC, Intel Xeon).", "RPBE single point on a slab in our DFT code, with a search for lower electronic states, 2 runs (168 to 169 atoms): 67 to 120 s each on 16 vCPUs (AMD EPYC).", "rev-vdW-DF2 force constants of an adsorbate by finite differences in our DFT code (169 atoms): 655 s on 16 vCPUs (Intel Xeon)."]}